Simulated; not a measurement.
{"material": "amorphous SiO₂/largely crystalline HfO₂ with an oxide layer of 75% Sn and 25% Ca", "family": "dipole layers between amorphous silica and largely crystalline hafnia", "design": {"dopant": "Ca", "codopant": "Sn", "share": 75}, "added_cations_1e14_per_cm2": {"Ca": 1.81, "Sn": 5.44}, "method": "Learned potentials made this structure. NEP89 quenched the two films, and PET-MAD relaxed them, and then, with every mass set to 25 u, melted the middle of the stack at 5000 K, held it at 3200 K for 4.5 ps, cooled it to 1400 K in 9 ps and then to 100 K, and relaxed it. r²SCAN at 500 eV (PAW, Γ point, dipole correction) then relaxed it for up to 12 steps, towards 0.12 eV/Å. Atoms tagged 0 stayed where the potentials put them, and those tagged 2 moved as one body. The undoped stacks' and crystalline oxides' values were calculated beforehand in the DFT code, with the same PAW files. A threshold shift is the vacuum step of a blank, which is the same stack with a layer of HfO₂, less this stack's.", "check_against_measurements": "This method missed its check: for six elements, differences between mean shifts were 0.32 V off, where 0.25 was allowed and predicting no change gives 0.44. That supports a large change's direction, and not its size. The other quantities are unchecked. No measured shift was compared for Ca. No measured shift was compared for Sn.", "limits": "There is no silicon channel, gate metal or fixed charge, and the layer was put at the interface by hand. The potentials have no explicit long-range electrostatics. PET-MAD's energies favour large dipoles more than r²SCAN's do, so it probably exaggerates differences between layers. The slab's free faces can set its gap. The melt's height is fixed by an assumed volume for each oxide, which the added thickness mostly repeats.", "note": "This is one small glass. Its step scatters from glass to glass by 0.6 to 1.2 V, depending on the layer, so only the mean of many is a prediction. A state's shares are as the DFT code divides it among the atoms, and another division would give other shares.", "zero_of_the_shifts": "The blank only adds HfO₂ to HfO₂, which should shift nothing, yet its vacuum step lies 0.26 ± 0.05 V from that of the stack with no layer, for an unknown cause. So the zero of these shifts is unsure by about that much, and those from the blank were mostly more negative than the measured ones. This layer's mean shift is negative from the blank and positive from the stack with no layer, so the calculation doesn't show which way it moves a threshold.", "threshold_shift_of_all_cells_V": {"mean": -0.205, "standard_error": 0.081, "cells": 120, "mean_from_the_stack_with_no_layer": 0.043}, "r2SCAN": {"vacuum_step_hafnia_less_silica_eV": -0.543, "slab_gap_eV": 1.026, "highest_filled_state_shares": {"O": 0.95, "Si": 0.0, "Hf": 0.05, "Ca": 0.0, "Sn": 0.0}, "lowest_empty_state_shares": {"O": 0.51, "Si": 0.01, "Hf": 0.03, "Ca": 0.0, "Sn": 0.45}, "threshold_shift_V": -1.084, "largest_force_left_eV_per_angstrom": 0.402, "dopants": {"Ca": {"effective_coordination_number": 5.22, "oxygen_bond_angstrom": 2.335, "share_of_its_oxygens_on_Si": 0.5, "share_of_its_oxygens_on_Hf": 0.58}, "Sn": {"effective_coordination_number": 4.99, "oxygen_bond_angstrom": 2.03, "share_of_its_oxygens_on_Si": 0.61, "share_of_its_oxygens_on_Hf": 0.54}}, "Si_O_Si_bridges": 38, "oxygens_on_one_Si": 20, "O_O_bonds": 0}, "structure_from_the_learned_potentials": {"cell_angstrom": [10.5, 10.5, 29.0], "elements": "O O O Si O Si Si Si O O O O O O Si O Si Si O O O O O O Si O Si O O Si Si Si O Si O O O Si Si O O O O O O O O Si O O O Si O Si O O O O O O Si O Si O Si O Si O Si O Si O O O O O O O Hf O O O O O O Hf Hf Hf O Hf O Hf O O Hf O O O O O O O O O O Hf O O Hf O O O O Hf O Hf Hf O O O O Hf O Hf O O Hf O O O Hf Hf O O Hf Hf Hf Hf O Hf Hf O O Hf Ca Sn Sn O O O Sn O Sn O O O Ca O O Sn Sn O O O O O", "tags": "1010001111111110011110001100010101011111001110111010111000000010011100001121121121221222111112221212112112221122111122222121122111112122222122211111111111111111111111", "positions_angstrom": [[5.768, 7.755, 11.444], [4.009, 0.845, 5.654], [3.798, 1.016, 16.303], [4.506, 9.771, 5.769], [3.148, 3.468, 6.121], [2.521, 4.906, 6.718], [3.184, 4.924, 9.655], [9.067, 2.95, 9.182], [0.132, 9.727, 18.332], [1.634, 5.284, 9.939], [0.8, 1.716, 12.731], [10.073, 0.033, 11.308], [3.1, 8.161, 12.447], [9.598, 5.696, 10.563], [2.386, 0.549, 15.523], [4.399, 2.02, 8.014], [7.486, 9.611, 5.96], [4.026, 1.936, 9.646], [5.99, 2.266, 17.905], [3.058, 0.806, 10.18], [7.562, 0.25, 11.04], [7.993, 0.663, 5.819], [10.472, 0.589, 6.204], [8.596, 8.468, 5.546], [5.963, 0.331, 10.889], [6.94, 5.821, 10.292], [9.773, 7.464, 6.102], [3.448, 8.718, 5.058], [9.188, 4.302, 8.231], [10.02, 1.643, 11.729], [3.411, 1.947, 6.717], [8.169, 4.968, 10.839], [0.634, 7.739, 5.212], [1.793, 7.449, 13.137], [2.069, 1.305, 7.375], [0.748, 8.668, 13.34], [1.11, 6.337, 12.188], [8.708, 9.625, 11.204], [0.603, 6.278, 10.665], [7.91, 3.509, 10.157], [2.666, 6.396, 6.01], [0.243, 10.16, 8.599], [8.839, 8.798, 9.798], [3.486, 3.421, 10.077], [2.125, 9.566, 16.009], [9.349, 5.873, 6.029], [5.644, 9.808, 9.68], [7.855, 10.025, 15.682], [0.712, 7.789, 10.014], [8.902, 1.745, 8.097], [5.488, 1.797, 10.409], [9.834, 4.478, 6.743], [4.249, 5.906, 10.389], [8.865, 4.825, 13.931], [10.162, 2.466, 10.302], [1.863, 9.152, 6.898], [10.144, 7.732, 7.679], [6.03, 9.548, 5.188], [9.42, 3.087, 5.938], [0.948, 4.583, 6.892], [9.185, 1.55, 6.497], [3.348, 5.159, 8.075], [5.631, 6.743, 10.197], [7.209, 9.273, 7.523], [2.166, 7.961, 5.784], [8.819, 1.957, 12.777], [10.24, 8.648, 9.011], [8.082, 4.716, 12.437], [1.078, 0.036, 7.259], [4.611, 9.432, 7.367], [5.838, 8.989, 8.321], [5.655, 7.423, 8.71], [7.543, 4.318, 14.781], [9.718, 6.126, 18.849], [1.655, 4.336, 23.89], [8.421, 9.869, 17.206], [10.377, 7.927, 15.915], [4.094, 0.827, 23.94], [4.497, 0.787, 18.268], [5.688, 6.335, 18.458], [1.69, 2.589, 21.933], [6.648, 0.613, 15.588], [1.654, 0.836, 23.886], [6.907, 7.83, 23.891], [0.856, 0.815, 20.341], [5.532, 4.33, 22.417], [0.284, 4.333, 22.414], [8.2, 6.079, 23.514], [0.347, 4.308, 20.407], [6.939, 2.621, 19.801], [9.17, 10.405, 14.721], [1.185, 6.07, 19.696], [5.665, 4.558, 16.477], [4.097, 4.329, 23.941], [5.531, 0.828, 22.418], [9.345, 0.832, 23.942], [3.218, 9.78, 18.764], [1.692, 9.581, 21.932], [7.549, 8.524, 15.14], [9.348, 4.331, 23.94], [7.835, 6.64, 17.18], [2.837, 7.489, 19.912], [9.663, 2.584, 22.124], [5.575, 2.562, 14.478], [10.102, 3.884, 14.292], [8.198, 9.579, 23.516], [9.668, 9.584, 22.127], [4.415, 2.579, 22.127], [7.027, 9.64, 19.757], [0.334, 7.926, 20.359], [6.942, 6.082, 21.931], [9.666, 6.081, 22.121], [5.677, 8.139, 20.364], [9.66, 7.904, 17.821], [4.002, 7.281, 16.857], [4.966, 0.588, 14.273], [8.197, 2.581, 23.517], [4.417, 9.578, 22.124], [6.943, 9.575, 21.933], [6.906, 4.333, 23.887], [1.656, 7.83, 23.884], [1.524, 2.786, 19.689], [1.693, 6.078, 21.928], [5.976, 6.476, 16.341], [8.19, 8.1, 19.368], [4.417, 6.079, 22.124], [0.281, 0.834, 22.417], [5.684, 0.853, 20.21], [2.354, 4.632, 18.95], [5.681, 4.107, 20.306], [1.521, 9.455, 19.816], [6.807, 2.824, 16.072], [9.348, 7.829, 23.937], [8.232, 0.925, 19.425], [0.284, 7.83, 22.412], [5.535, 7.828, 22.417], [2.948, 6.078, 23.513], [2.947, 2.58, 23.515], [4.097, 7.828, 23.941], [7.678, 5.982, 19.142], [2.948, 9.577, 23.515], [6.94, 2.579, 21.934], [6.904, 0.83, 23.887], [4.389, 7.969, 18.842], [2.071, 10.427, 11.93], [9.596, 0.948, 17.906], [5.811, 4.372, 13.278], [9.221, 6.347, 14.054], [5.292, 10.482, 12.35], [0.33, 2.384, 18.225], [10.027, 1.897, 14.473], [8.492, 8.628, 12.418], [2.037, 7.661, 16.193], [7.939, 4.032, 18.864], [2.98, 0.623, 13.99], [2.292, 6.722, 14.496], [4.432, 4.244, 18.447], [1.04, 1.418, 15.693], [8.761, 2.078, 16.257], [9.408, 8.29, 14.162], [4.962, 7.976, 13.189], [4.935, 9.142, 14.716], [3.352, 2.152, 19.059], [5.54, 6.377, 14.254], [1.218, 7.26, 17.918], [5.73, 9.557, 18.199]]}, "structure_after_r2SCAN": {"cell_angstrom": [10.5, 10.5, 29.0], "elements": "O O O Si O Si Si Si O O O O O O Si O Si Si O O O O O O Si O Si O O Si Si Si O Si O O O Si Si O O O O O O O O Si O O O Si O Si O O O O O O Si O Si O Si O Si O Si O Si O O O O O O O Hf O O O O O O Hf Hf Hf O Hf O Hf O O Hf O O O O O O O O O O Hf O O Hf O O O O Hf O Hf Hf O O O O Hf O Hf O O Hf O O O Hf Hf O O Hf Hf Hf Hf O Hf Hf O O Hf Ca Sn Sn O O O Sn O Sn O O O Ca O O Sn Sn O O O O O", "tags": "1010001111111110011110001100010101011111001110111010111000000010011100001121121121221222111112221212112112221122111122222121122111112122222122211111111111111111111111", "positions_angstrom": [[5.923, 7.745, 11.366], [4.009, 0.845, 5.654], [4.153, 1.436, 16.066], [4.506, 9.771, 5.769], [3.148, 3.468, 6.121], [2.521, 4.906, 6.718], [3.207, 4.934, 9.658], [9.11, 2.964, 9.178], [0.456, 10.267, 18.13], [1.666, 5.299, 9.979], [0.99, 1.909, 12.615], [10.192, 0.182, 11.295], [3.271, 8.462, 12.414], [9.682, 5.69, 10.809], [2.705, 1.045, 15.297], [4.399, 2.02, 8.014], [7.486, 9.611, 5.96], [4.048, 1.975, 9.625], [6.201, 2.896, 17.745], [3.164, 0.79, 10.152], [7.731, 0.509, 10.793], [7.993, 0.663, 5.819], [10.472, 0.589, 6.204], [8.596, 8.468, 5.546], [6.125, 0.48, 10.736], [7.014, 5.797, 10.207], [9.773, 7.464, 6.102], [3.448, 8.718, 5.058], [9.188, 4.302, 8.231], [10.179, 1.804, 11.656], [3.411, 1.947, 6.717], [8.203, 5.008, 10.911], [0.634, 7.739, 5.212], [1.977, 7.698, 13.092], [2.069, 1.305, 7.375], [0.883, 8.895, 13.191], [1.373, 6.509, 12.185], [8.8, 9.838, 11.155], [0.695, 6.324, 10.735], [8.047, 3.519, 10.287], [2.666, 6.396, 6.01], [0.243, 10.16, 8.599], [8.905, 8.831, 9.876], [3.458, 3.423, 10.081], [2.299, 10.063, 15.674], [9.349, 5.873, 6.029], [5.721, 9.852, 9.667], [8.155, 10.493, 15.716], [0.735, 7.784, 9.998], [8.902, 1.745, 8.097], [5.54, 1.917, 10.351], [9.834, 4.478, 6.743], [4.321, 5.869, 10.402], [9.192, 5.192, 13.846], [10.31, 2.539, 10.196], [1.863, 9.152, 6.898], [10.144, 7.732, 7.679], [6.03, 9.548, 5.188], [9.42, 3.087, 5.938], [0.948, 4.583, 6.892], [9.185, 1.55, 6.497], [3.348, 5.159, 8.075], [5.689, 6.716, 10.165], [7.209, 9.273, 7.523], [2.166, 7.961, 5.784], [9.025, 2.208, 12.729], [10.261, 8.646, 9.009], [7.954, 4.969, 12.574], [1.078, 0.036, 7.259], [4.611, 9.432, 7.367], [5.838, 8.989, 8.321], [5.655, 7.423, 8.71], [8.09, 4.758, 14.988], [9.842, 6.676, 18.837], [1.799, 4.961, 23.739], [8.638, 10.418, 17.255], [10.533, 8.354, 15.848], [4.238, 1.452, 23.789], [4.711, 1.367, 18.177], [5.861, 6.922, 18.279], [1.834, 3.215, 21.782], [6.969, 1.134, 15.507], [1.798, 1.461, 23.735], [7.05, 8.456, 23.74], [0.943, 1.433, 20.129], [5.675, 4.955, 22.266], [0.427, 4.958, 22.263], [8.344, 6.704, 23.363], [0.526, 4.889, 20.253], [7.117, 3.27, 19.704], [9.453, 10.783, 14.718], [1.358, 6.652, 19.622], [5.893, 5.319, 16.049], [4.24, 4.954, 23.79], [5.675, 1.454, 22.267], [9.488, 1.457, 23.791], [3.417, 10.4, 18.611], [1.836, 10.206, 21.781], [7.735, 8.993, 15.224], [9.491, 4.956, 23.789], [8.024, 7.311, 17.179], [2.992, 8.184, 19.833], [9.807, 3.209, 21.973], [6.016, 3.125, 14.294], [10.431, 4.227, 13.974], [8.342, 10.204, 23.365], [9.812, 10.209, 21.976], [4.558, 3.204, 21.976], [7.22, 10.223, 19.636], [0.483, 8.556, 20.164], [7.085, 6.707, 21.78], [9.81, 6.707, 21.97], [5.87, 8.702, 20.199], [9.853, 8.431, 17.838], [4.169, 7.939, 16.748], [5.285, 1.004, 14.208], [8.34, 3.206, 23.366], [4.56, 10.203, 21.973], [7.086, 10.201, 21.782], [7.05, 4.958, 23.736], [1.8, 8.455, 23.733], [1.742, 3.412, 19.562], [1.836, 6.703, 21.777], [6.227, 7.388, 16.297], [8.385, 8.678, 19.363], [4.56, 6.704, 21.973], [0.424, 1.46, 22.266], [5.842, 1.463, 20.009], [2.604, 5.264, 18.9], [5.847, 4.74, 20.126], [1.744, 10.043, 19.717], [7.279, 3.175, 16.107], [9.492, 8.454, 23.786], [8.413, 1.544, 19.355], [0.427, 8.455, 22.261], [5.678, 8.453, 22.266], [3.091, 6.703, 23.362], [3.09, 3.206, 23.364], [4.24, 8.453, 23.79], [7.814, 6.588, 19.17], [3.092, 10.203, 23.364], [7.084, 3.204, 21.783], [7.047, 1.455, 23.736], [4.536, 8.581, 18.737], [2.164, 10.583, 11.905], [9.935, 1.482, 18.024], [6.264, 5.074, 14.04], [9.417, 6.735, 13.808], [5.589, 10.574, 12.262], [0.574, 3.032, 18.046], [10.338, 2.246, 14.353], [8.433, 9.068, 12.51], [2.186, 8.188, 16.099], [8.078, 4.642, 18.683], [3.347, 1.081, 13.77], [2.444, 7.077, 14.507], [4.618, 4.878, 18.227], [1.456, 2.03, 15.481], [9.119, 2.474, 16.212], [9.578, 8.682, 14.113], [5.201, 8.57, 12.93], [5.235, 9.569, 14.619], [3.54, 2.774, 18.802], [5.864, 6.984, 14.066], [1.403, 7.744, 17.815], [5.941, 10.105, 18.04]]}, "run_times": ["melt and quench of 2 cells with the learned potential PET-MAD, 64 runs (166 atoms): 2,030 to 5,473 s each on 4 vCPUs (AMD EPYC, Intel Xeon).", "r²SCAN relaxation, 126 runs (166 atoms): 122 to 878 s each on 16 vCPUs (AMD EPYC, Intel Xeon).", "HSE06 single point, 4 runs (166 atoms): 543 to 712 s each on 16 vCPUs (AMD EPYC, Intel Xeon)."]}